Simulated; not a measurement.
{"formula": "BaBiBS4", "space_group": "C2/m", "property": "point defect", "of": {"defect": "B vacancy"}, "method": {"name": "HSE06 supercell at one k-point, with the atoms held where r²SCAN left them after a search in PBEsol, and corrected for its size", "program": "VASP 6.6.1, with our DFT code for the band gap and the permittivities, and pydefect 0.10.1 for the correction", "known_error": "This sort of defect wasn't checked systematically, but donors' levels deeper than 0.1 eV were 0.3 eV from measured ones on average, and anion vacancies' 0.5 eV."}, "notes": ["Charges from +3 to −3 were calculated, in a supercell of 56 atoms whose images lie 9.9 Å apart. There, at one mean-value k-point, away from Γ, VASP relaxed 39 defect structures with PBEsol, and then, with r²SCAN, the best at each charge that the defect held. A relaxation stops, often at its first step in the second functional, once it is predicted to gain under 4 meV more in the first or 8 meV in the second, and that gain is counted. One that runs out of steps may have up to 50 meV left. The size correction (after Kumagai and Oba) uses a static permittivity taken as 8 to over 200 by axis. In our DFT code's perturbation theory with r²SCAN a polar vibration is too near zero in frequency to fix the permittivity, and that vibration is taken as real and very soft.", "Only the nearest neighbours are listed, so longer bonds may be left out.", "In such a compound of Bi, HSE06's gap may be too wide as well as too narrow, and the levels' depths err with it.", "The remaining notes are on the crystal's structure and ground state.", "Without spin–orbit coupling, the gap in r²SCAN of a compound of Pb, Bi or Po can be far wider than the real one, as it is in PbTe and Bi₂Te₃.", "With spin–orbit coupling a gap in r²SCAN is usually too narrow, so it needn't be nearer the real one than the gap without."], "caution": "Some of these results are doubtful; see the notes after them.", "structure": {"cell": {"a": 15.173, "b": 6.269, "c": 7.676, "beta": 101.29}, "sites": [["Ba", "4i", 0.1805, 0, 0.1905], ["Bi", "4i", 0.4515, 0, 0.2419], ["B", "4i", 0.1041, 0, 0.656], ["S", "4i", 0.0348, 0, 0.82], ["S", "4i", 0.3397, 0, 0.9546], ["S", "8j", 0.1395, 0.2477, 0.5708]], "relaxed_in": "r²SCAN", "starting_structure": "a measured one from the Crystallography Open Database"}, "values": {"host_band_gap_eV": 2.79, "stable_charges": [3, 1, -1, -3], "further_charges_may_be_stable": true, "transition_levels": [{"charges": "+3/+1", "above_valence_band_eV": 1.07, "below_conduction_band_eV": 1.71}, {"charges": "+1/-1", "above_valence_band_eV": 1.71, "below_conduction_band_eV": 1.08}, {"charges": "-1/-3", "above_valence_band_eV": 1.89, "below_conduction_band_eV": 0.9}]}, "ground_state": {"method": "r²SCAN", "program": "our DFT code", "energy_above_hull_meV_per_atom": 0, "magnetic_order": "none"}, "notes_on_the_results": {"notes": ["VASP then ran HSE06 on eight of the defect's structures and on the perfect cell, with the atoms held. Those are the states that were stable in r²SCAN or might become so, and the hybrid hasn't tested any other charge. The valence-band top is the perfect cell's highest level, moved by r²SCAN's step from its k-point to the true top, and the gap of 2.8 eV is HSE06's by our DFT code. These values leave out spin–orbit coupling, which narrows the ground state's gap by 0.31 eV.", "As the Fermi level rises through the gap, the defect's charge goes from +3 to +1, then −1, then −3. (+3/+1) lies 1.07 eV above the valence-band top and 1.71 eV below the conduction-band bottom. It takes more than one electron at once, but there the charge +2 lies 0.09 eV higher, so near that a negative U isn't shown. (+1/−1) lies 1.71 eV above the valence-band top and 1.08 eV below the conduction-band bottom. It takes more than one electron at once (negative U), and there the charge 0 lies 0.57 eV higher. (−1/−3) lies 1.89 eV above the valence-band top and 0.90 eV below the conduction-band bottom. It takes more than one electron at once (negative U), and there the charge −2 lies 0.45 eV higher.", "Counting from the valence-band top, the study from r²SCAN's energies, in the same gap, has (+3/+2) at 1.03 eV; (+2/+1) at 1.04 eV; (+1/−1) at 1.65 eV; (−1/−3) at 1.79 eV.", "At a charge of −3, one Bi atom nearby moves 1.1 Å towards the site, and then has 4 S at 2.50 to 2.89 Å. At a charge of −1, its 3 nearest S (at first 1.80 Å away) move by up to 0.4 Å outwards and 0.6 Å inwards, and two S have formed a bond of 2.07 Å. At a charge of +1, one S atom nearby moves 1.4 Å towards the site, and then has 2 S at 2.07 Å. At a charge of +3, one S atom nearby moves 2.3 Å, into the empty site, and then has 2 S at 2.02 to 2.05 Å, and 4 atoms have between them formed 3 S–S bonds of 2.02 to 2.22 Å.", "At a charge of +3 at least one starting structure didn't settle, or rearranged the whole cell, and is left out. At a charge of −1 or above, the vacancy's holes can bond the anions around it in many ways. So further starting structures brought those anions together, or moved one towards the empty site. The most promising new structures, if any, were also relaxed in r²SCAN, and count where it finds them clearly lower. A still lower one isn't ruled out."]}, "run_times": {"this_property": ["Our DFT code, r²SCAN single point (14 atoms, 30 k-points): 9 s on 4 vCPUs (AMD EPYC).", "Our DFT code, HSE06 single point with band energies (14 atoms, 30 k-points, bands at 5 k-points): 3.0 min on 16 vCPUs (AMD EPYC).", "Our DFT code, r²SCAN single point with band energies (14 atoms, 64 k-points, bands at 4 k-points): 15 s on 4 vCPUs (AMD EPYC).", "Our DFT code, r²SCAN DFPT Γ-point phonons, permittivity and Born charges with their ground state (14 atoms, 48 k-points, further k-points of its own for the field's response): 59 s on 16 vCPUs (AMD EPYC).", "Our DFT code, r²SCAN DFPT Γ-point phonons with their ground state (14 atoms, 192 k-points): 82 s on 16 vCPUs (AMD EPYC).", "pydefect, finite-size charge corrections, 58 runs: 2 to 7 s each on 4 vCPUs, summing to 3.6 min.", "Its runs, timed or not, include those on the perfect crystal, and the semilocal search for the defect's structures."]}}